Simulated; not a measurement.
{"formula": "Cs3NaHg2H8", "space_group": "P-3m1", "property": "spin–orbit splittings at the band edges", "method": {"name": "r²SCAN with spin–orbit coupling", "program": "dft", "known_error": "In our tests on 11 semiconductors with no atom heavier than tellurium, r²SCAN's split-off energies were typically 5% under the measured ones (in Carrier and Wei, arXiv:cond-mat/0403409), while its gaps are usually too narrow, and its spin splittings have had only one test against measurement (Sakano et al., arXiv:1205.3005)."}, "notes": ["The bands, and so the gap, were made self-consistent with spin–orbit coupling, with no atom moved.", "The crystal has an inversion, which with time reversal keeps every level twofold, so no band's spins are split.", "Coordinates of k are in the reciprocal axes of the conventional cell.", "The remaining notes are on the crystal's structure and ground state.", "The gap in r²SCAN is typically 20 to 30% too narrow, by our tests."], "values": {"r²SCAN_gap_without_the_coupling_eV": 3.39, "r²SCAN_gap_with_the_coupling_eV": 3.37, "valence_top_at": "near k = (0.42, 0, 0.21)", "conduction_bottom_at": "Γ", "valence_spin_splitting_meV": 0, "valence_spin_splitting_coefficient_α_eV_Å": 0, "conduction_spin_splitting_meV": 0, "conduction_spin_splitting_coefficient_α_eV_Å": 0}, "structure": {"cell": {"a": 6.351, "c": 8.488}, "sites": [["Cs", "1a", 0, 0, 0], ["Cs", "2d", "1/3", "2/3", 0.3169], ["Na", "1b", 0, 0, 0.5], ["Hg", "2d", "1/3", "2/3", 0.7555], ["H", "2d", "1/3", "2/3", 0.9602], ["H", "6i", 0.1807, 0.8193, 0.6658]], "relaxed_in": "r²SCAN", "starting_structure": "a calculated one from the Alexandria database"}, "ground_state": {"method": "r²SCAN", "program": "dft", "energy_above_hull_meV_per_atom": 29, "magnetic_order": "none"}, "notes_on_the_results": {"notes": ["Without the coupling, neither edge is a threefold level that lies clear of the other bands, so no split-off energy is given."]}, "run_times": {"this_property": ["r²SCAN+SOC single point with band energies (14 atoms, 36 k-points, with a search for the band edges over many further k-points): 13 s on 16 vCPUs (Intel Xeon)."]}}